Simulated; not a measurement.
{"material": "amorphous SiO₂/largely crystalline HfO₂ with an oxide layer of 75% Sn and 25% Sc", "family": "dipole layers between amorphous silica and largely crystalline hafnia", "design": {"dopant": "Sc", "codopant": "Sn", "share": 75}, "added_cations_1e14_per_cm2": {"Sc": 1.81, "Sn": 5.44}, "method": "Learned potentials made this structure. NEP89 quenched the two films, and PET-MAD relaxed them, and then, with every mass set to 25 u, melted the middle of the stack at 5000 K, held it at 3200 K for 4.5 ps, cooled it to 1400 K in 9 ps and then to 100 K, and relaxed it. r²SCAN at 500 eV (PAW, Γ point, dipole correction) then relaxed it for up to 12 steps, towards 0.12 eV/Å. Atoms tagged 0 stayed where the potentials put them, and those tagged 2 moved as one body. The undoped stacks' and crystalline oxides' values were calculated beforehand in the DFT code, with the same PAW files. A threshold shift is the vacuum step of a blank, which is the same stack with a layer of HfO₂, less this stack's.", "check_against_measurements": "This method missed its check: for six elements, differences between mean shifts were 0.32 V off, where 0.25 was allowed and predicting no change gives 0.44. That supports a large change's direction, and not its size. The other quantities are unchecked. Measured with Sc alone, in other stacks: −0.05 V for a whole film of its oxide, with fixed charge taken out (Adachi et al., ECS Transactions 11(4), 157, 2007). No measured shift was compared for Sn.", "limits": "There is no silicon channel, gate metal or fixed charge, and the layer was put at the interface by hand. The potentials have no explicit long-range electrostatics. PET-MAD's energies favour large dipoles more than r²SCAN's do, so it probably exaggerates differences between layers. The slab's free faces can set its gap. The melt's height is fixed by an assumed volume for each oxide, which the added thickness mostly repeats.", "note": "This is one small glass. Its step scatters from glass to glass by 0.6 to 1.2 V, depending on the layer, so only the mean of many is a prediction. A state's shares are as the DFT code divides it among the atoms, and another division would give other shares.", "zero_of_the_shifts": "The blank only adds HfO₂ to HfO₂, which should shift nothing, yet its vacuum step lies 0.26 ± 0.05 V from that of the stack with no layer, for an unknown cause. So the zero of these shifts is unsure by about that much, and those from the blank were mostly more negative than the measured ones. This layer's mean shift is negative from the blank and positive from the stack with no layer, so the calculation doesn't show which way it moves a threshold.", "threshold_shift_of_all_cells_V": {"mean": -0.063, "standard_error": 0.071, "cells": 120, "mean_from_the_stack_with_no_layer": 0.221}, "r2SCAN": {"vacuum_step_hafnia_less_silica_eV": -2.015, "slab_gap_eV": 3.62, "highest_filled_state_shares": {"O": 0.96, "Si": 0.02, "Hf": 0.0, "Sn": 0.01, "Sc": 0.0}, "lowest_empty_state_shares": {"O": 0.59, "Si": 0.01, "Hf": 0.08, "Sn": 0.29, "Sc": 0.03}, "threshold_shift_V": 0.522, "largest_force_left_eV_per_angstrom": 0.12, "dopants": {"Sc": {"effective_coordination_number": 5.11, "oxygen_bond_angstrom": 2.118, "share_of_its_oxygens_on_Si": 0.22, "share_of_its_oxygens_on_Hf": 0.67}, "Sn": {"effective_coordination_number": 4.81, "oxygen_bond_angstrom": 2.002, "share_of_its_oxygens_on_Si": 0.17, "share_of_its_oxygens_on_Hf": 0.67}}, "Si_O_Si_bridges": 45, "oxygens_on_one_Si": 6, "O_O_bonds": 0}, "HSE06_on_that_structure": {"vacuum_step_hafnia_less_silica_eV": -2.109, "slab_gap_eV": 4.787}, "structure_from_the_learned_potentials": {"cell_angstrom": [10.5, 10.5, 29.0], "elements": "O Si Si O O Si Si O O Si O O Si O O O O O Si O O O O O O O O O Si O O Si O O O Si Si O O O Si O O O Si O O Si O O Si Si Si O Si O O O O Si O O Si Si Si O Si Si O O O O Hf Hf O Hf Hf O O O Hf Hf O O O O O O O O O O Hf O O O Hf Hf Hf O O O O O O Hf O Hf O O O O O O O O O Hf Hf Hf O O O Hf O O O Hf O O Hf Hf Hf O O Hf O O Hf O O Hf O Hf O Sn Sn Sc O O O O O O O O O O Sc Sn O O Sn Sn O Sn O", "tags": "10001011111010010011000010101010111011110000100001011100011010100010011012111211221212221212222112122111222112121122222121111112121121222211112211111111111111111111111", "positions_angstrom": [[10.277, 0.159, 9.8], [2.773, 7.508, 5.996], [5.548, 6.995, 6.8], [3.584, 1.217, 7.741], [0.581, 2.065, 11.596], [3.217, 6.475, 8.506], [10.296, 5.047, 10.516], [2.561, 2.114, 9.94], [4.165, 10.427, 9.979], [4.574, 10.261, 11.547], [7.705, 2.614, 9.12], [2.497, 7.604, 7.595], [10.319, 0.688, 11.346], [8.548, 8.969, 5.838], [0.393, 4.509, 6.574], [0.738, 10.163, 12.269], [6.854, 7.806, 7.312], [10.115, 5.268, 8.937], [3.85, 1.387, 9.317], [4.486, 8.735, 12.083], [9.142, 8.653, 8.408], [6.147, 5.694, 6.038], [2.276, 0.732, 5.608], [8.913, 0.657, 7.375], [1.177, 4.247, 10.583], [10.33, 0.14, 5.231], [8.769, 1.052, 11.731], [8.212, 4.478, 7.282], [2.049, 0.088, 13.172], [4.796, 1.503, 5.458], [6.942, 5.091, 13.103], [2.027, 4.667, 6.528], [2.848, 6.664, 10.038], [6.33, 9.834, 16.52], [5.116, 2.281, 9.77], [0.05, 9.358, 8.829], [6.226, 3.334, 9.313], [6.091, 0.294, 11.828], [8.228, 9.164, 11.815], [2.268, 7.404, 12.304], [6.69, 4.342, 6.739], [7.545, 0.778, 5.114], [4.416, 7.71, 5.844], [2.776, 3.269, 6.118], [7.597, 0.016, 11.255], [5.593, 3.934, 7.881], [2.401, 5.958, 5.56], [9.656, 5.201, 7.39], [9.346, 6.672, 6.779], [6.443, 4.402, 10.495], [8.824, 0.057, 5.843], [1.865, 2.924, 11.152], [1.582, 7.319, 10.824], [1.026, 8.487, 9.828], [1.202, 10.078, 5.936], [2.55, 5.073, 8.016], [4.798, 6.534, 8.16], [0.208, 6.497, 11.105], [2.818, 3.287, 12.385], [6.364, 1.635, 5.872], [9.008, 4.453, 11.316], [6.475, 1.238, 7.454], [7.474, 5.058, 11.565], [3.366, 1.736, 6.225], [7.773, 1.135, 8.437], [0.888, 9.844, 7.526], [3.452, 8.085, 13.184], [8.456, 7.984, 7.104], [6.737, 3.186, 5.627], [2.732, 9.727, 16.482], [7.492, 0.071, 9.623], [1.851, 8.677, 5.342], [4.693, 3.234, 19.761], [4.547, 2.199, 23.46], [8.202, 9.773, 18.283], [8.062, 3.215, 19.773], [1.026, 8.56, 19.824], [2.796, 1.05, 23.884], [2.701, 9.832, 20.201], [6.263, 4.722, 16.257], [2.794, 10.116, 22.356], [6.299, 10.115, 22.355], [2.842, 4.58, 20.239], [4.546, 3.452, 21.878], [2.584, 9.258, 13.945], [6.299, 8.742, 23.825], [9.797, 8.741, 23.836], [8.057, 8.704, 21.873], [0.858, 9.891, 18.178], [2.794, 6.303, 23.885], [6.316, 9.818, 20.151], [4.547, 0.727, 22.069], [9.794, 4.861, 22.361], [8.046, 5.98, 22.065], [6.298, 1.05, 23.883], [8.091, 4.682, 18.35], [7.994, 8.383, 19.769], [4.546, 7.449, 23.456], [4.405, 8.648, 19.726], [1.038, 8.703, 21.873], [8.049, 3.454, 21.876], [9.813, 9.84, 20.269], [3.081, 2.235, 16.343], [0.822, 1.878, 18.084], [1.046, 0.73, 22.067], [2.793, 4.862, 22.363], [4.545, 5.977, 22.07], [1.079, 3.239, 19.708], [6.066, 7.195, 16.521], [6.298, 3.491, 23.831], [6.255, 4.616, 20.103], [8.049, 0.73, 22.064], [6.326, 2.005, 20.064], [9.772, 7.319, 19.912], [1.045, 3.452, 21.88], [2.792, 8.742, 23.824], [6.296, 6.302, 23.883], [8.049, 2.197, 23.458], [6.296, 4.863, 22.36], [6.445, 5.849, 18.119], [4.547, 8.702, 21.873], [4.365, 7.385, 14.331], [2.733, 7.294, 20.168], [2.73, 5.985, 18.684], [6.158, 7.348, 19.577], [9.829, 2.116, 20.121], [9.858, 4.586, 20.179], [8.048, 7.449, 23.456], [4.477, 10.193, 18.313], [9.792, 3.489, 23.834], [6.428, 0.556, 18.442], [1.077, 8.566, 16.439], [1.043, 7.45, 23.457], [7.391, 7.597, 14.438], [9.793, 6.298, 23.885], [9.797, 10.111, 22.358], [9.796, 1.046, 23.885], [1.044, 5.978, 22.069], [2.612, 0.839, 17.815], [5.335, 2.251, 17.858], [3.943, 7.549, 17.982], [9.818, 5.852, 18.411], [2.796, 3.492, 23.836], [1.045, 2.196, 23.462], [4.038, 4.215, 14.771], [7.816, 8.431, 16.293], [0.358, 5.83, 14.871], [4.572, 8.685, 16.418], [1.094, 7.311, 18.114], [9.706, 5.923, 16.421], [8.132, 7.207, 17.983], [1.678, 1.206, 14.248], [7.668, 6.628, 11.195], [4.393, 4.752, 18.146], [3.389, 0.566, 12.34], [8.133, 1.794, 18.2], [1.811, 6.973, 15.548], [10.133, 7.11, 13.602], [5.951, 6.003, 14.646], [8.451, 7.512, 12.752], [2.966, 2.145, 19.415], [0.8, 3.998, 14.565], [4.702, 3.501, 16.48], [2.461, 3.019, 14.317], [1.128, 4.732, 18.297], [9.769, 0.671, 18.683], [9.703, 8.982, 15.971]]}, "structure_after_r2SCAN": {"cell_angstrom": [10.5, 10.5, 29.0], "elements": "O Si Si O O Si Si O O Si O O Si O O O O O Si O O O O O O O O O Si O O Si O O O Si Si O O O Si O O O Si O O Si O O Si Si Si O Si O O O O Si O O Si Si Si O Si Si O O O O Hf Hf O Hf Hf O O O Hf Hf O O O O O O O O O O Hf O O O Hf Hf Hf O O O O O O Hf O Hf O O O O O O O O O Hf Hf Hf O O O Hf O O O Hf O O Hf Hf Hf O O Hf O O Hf O O Hf O Hf O Sn Sn Sc O O O O O O O O O O Sc Sn O O Sn Sn O Sn O", "tags": "10001011111010010011000010101010111011110000100001011100011010100010011012111211221212221212222112122111222112121122222121111112121121222211112211111111111111111111111", "positions_angstrom": [[10.204, 0.168, 9.77], [2.773, 7.508, 5.996], [5.548, 6.995, 6.8], [3.584, 1.217, 7.741], [0.508, 2.069, 11.528], [3.217, 6.475, 8.506], [10.248, 5.092, 10.517], [2.513, 2.197, 9.885], [4.037, 10.457, 10.002], [4.447, 10.286, 11.561], [7.694, 2.61, 9.132], [2.497, 7.604, 7.595], [10.2, 0.713, 11.304], [8.548, 8.969, 5.838], [0.393, 4.509, 6.574], [0.574, 10.183, 12.252], [6.854, 7.806, 7.312], [10.115, 5.268, 8.937], [3.799, 1.418, 9.313], [4.336, 8.765, 12.11], [9.142, 8.653, 8.408], [6.147, 5.694, 6.038], [2.276, 0.732, 5.608], [8.913, 0.657, 7.375], [1.137, 4.318, 10.676], [10.33, 0.14, 5.231], [8.655, 1.105, 11.681], [8.212, 4.478, 7.282], [1.874, 0.116, 13.148], [4.796, 1.503, 5.458], [6.907, 5.313, 13.021], [2.027, 4.667, 6.528], [2.816, 6.666, 10.037], [6.148, 9.974, 16.369], [5.091, 2.27, 9.773], [0.05, 9.358, 8.829], [6.203, 3.316, 9.303], [5.975, 0.3, 11.822], [8.143, 9.223, 11.811], [2.161, 7.366, 12.302], [6.69, 4.342, 6.739], [7.545, 0.778, 5.114], [4.416, 7.71, 5.844], [2.776, 3.269, 6.118], [7.484, 0.05, 11.232], [5.593, 3.934, 7.881], [2.401, 5.958, 5.56], [9.656, 5.201, 7.39], [9.346, 6.672, 6.779], [6.385, 4.402, 10.476], [8.824, 0.057, 5.843], [1.801, 2.939, 11.126], [1.534, 7.324, 10.794], [1.053, 8.544, 9.832], [1.202, 10.078, 5.936], [2.55, 5.073, 8.016], [4.798, 6.534, 8.16], [0.122, 6.571, 11.039], [2.761, 3.211, 12.378], [6.364, 1.635, 5.872], [8.944, 4.511, 11.297], [6.475, 1.238, 7.454], [7.417, 5.141, 11.472], [3.366, 1.736, 6.225], [7.773, 1.135, 8.437], [0.888, 9.844, 7.526], [3.282, 8.117, 13.186], [8.456, 7.984, 7.104], [6.737, 3.186, 5.627], [2.555, 9.796, 16.407], [7.412, 0.074, 9.604], [1.851, 8.677, 5.342], [4.487, 3.35, 19.615], [4.337, 2.327, 23.297], [8.004, 9.905, 18.118], [7.85, 3.334, 19.622], [0.816, 8.686, 19.658], [2.586, 1.179, 23.721], [2.481, 9.982, 19.991], [6.049, 4.857, 16.148], [2.584, 10.244, 22.194], [6.089, 10.243, 22.192], [2.628, 4.708, 20.085], [4.336, 3.58, 21.716], [2.354, 9.26, 13.927], [6.089, 8.87, 23.662], [9.587, 8.869, 23.674], [7.848, 8.832, 21.711], [0.618, 10.012, 17.993], [2.584, 6.431, 23.723], [6.132, 9.949, 19.996], [4.337, 0.855, 21.906], [9.584, 4.989, 22.198], [7.836, 6.108, 21.903], [6.088, 1.178, 23.72], [7.882, 4.811, 18.224], [7.802, 8.518, 19.624], [4.336, 7.578, 23.294], [4.216, 8.759, 19.57], [0.828, 8.832, 21.711], [7.839, 3.582, 21.714], [9.603, 9.979, 20.104], [2.899, 2.311, 16.253], [0.631, 1.995, 17.953], [0.836, 0.859, 21.905], [2.583, 4.991, 22.201], [4.335, 6.105, 21.908], [0.882, 3.364, 19.556], [5.919, 7.338, 16.415], [6.088, 3.62, 23.668], [6.036, 4.744, 19.947], [7.839, 0.858, 21.902], [6.117, 2.125, 19.927], [9.579, 7.454, 19.776], [0.835, 3.58, 21.718], [2.582, 8.871, 23.662], [6.086, 6.43, 23.721], [7.839, 2.325, 23.296], [6.086, 4.992, 22.198], [6.244, 5.972, 17.994], [4.338, 8.83, 21.711], [4.19, 7.471, 14.36], [2.524, 7.429, 20.014], [2.524, 6.113, 18.53], [5.967, 7.487, 19.443], [9.624, 2.24, 19.969], [9.652, 4.709, 20.025], [7.838, 7.578, 23.294], [4.31, 10.3, 18.164], [9.582, 3.618, 23.672], [6.226, 0.684, 18.283], [0.903, 8.653, 16.247], [0.833, 7.579, 23.295], [7.195, 7.758, 14.331], [9.583, 6.426, 23.723], [9.587, 10.24, 22.196], [9.586, 1.174, 23.723], [0.834, 6.106, 21.907], [2.394, 0.898, 17.727], [5.181, 2.403, 17.718], [3.787, 7.64, 17.85], [9.615, 5.972, 18.277], [2.586, 3.62, 23.673], [0.836, 2.325, 23.3], [3.792, 4.314, 14.68], [7.636, 8.581, 16.175], [0.152, 5.839, 14.792], [4.41, 8.808, 16.297], [0.89, 7.441, 17.954], [9.459, 5.953, 16.293], [7.949, 7.334, 17.855], [1.48, 1.222, 14.226], [7.608, 6.689, 11.01], [4.169, 4.867, 18.004], [3.252, 0.564, 12.37], [7.938, 1.923, 18.055], [1.599, 6.988, 15.461], [9.925, 7.076, 13.5], [5.817, 6.153, 14.576], [8.256, 7.519, 12.664], [2.77, 2.261, 19.283], [0.591, 4.02, 14.409], [4.493, 3.626, 16.356], [2.264, 3.036, 14.276], [0.924, 4.852, 18.149], [9.564, 0.804, 18.522], [9.518, 9.07, 15.832]]}, "run_times": ["melt and quench of 2 cells with the learned potential PET-MAD, 64 runs (167 atoms): 2,119 to 5,516 s each on 4 vCPUs (AMD EPYC, Intel Xeon).", "r²SCAN relaxation, 127 runs (167 atoms): 116 to 1,240 s each on 16 vCPUs (AMD EPYC, Intel Xeon).", "HSE06 single point, 4 runs (167 atoms): 439 to 842 s each on 16 vCPUs (AMD EPYC, Intel Xeon)."]}